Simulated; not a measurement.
{"formula": "ZnO", "space_group": "R3m", "property": "piezoelectric response", "method": {"name": "r²SCAN, from the Berry phases and stresses of strained cells, the Born charges and the vibrations at Γ, at 0 K", "program": "dft", "known_error": "In our tests of r²SCAN on three crystals like wurtzite, d₃₃ was 2 to 20% from the measured one, and a soft crystal's coefficients, or those whose electrons' and atoms' parts largely cancel, can be much further off."}, "notes": ["The coefficients are the independent ones of one domain, in Voigt's notation, with x along a and y in the plane of a and b. e is for a held strain, and d for a free crystal. Both change sign in the inverted crystal.", "The remaining notes are on the crystal's structure and ground state.", "The gap of an oxide of Zn, Cd, In or tetravalent Sn in r²SCAN is often half the real one."], "structure": {"cell": {"a": 3.229, "c": 23.531}, "sites": [["Zn", "3a", 0, 0, 0], ["Zn", "3a", 0, 0, 0.2221], ["Zn", "3a", 0, 0, 0.4444], ["O", "3a", 0, 0, 0.0839], ["O", "3a", 0, 0, 0.3062], ["O", "3a", 0, 0, 0.5283]], "relaxed_in": "r²SCAN", "starting_structure": "a calculated one from the Open Quantum Materials Database"}, "values": {"largest_longitudinal_e_C_per_m2": 1.17, "largest_longitudinal_d_pC_per_N": 10.0, "largest_shear_d_pC_per_N": 15.2, "size_of_hydrostatic_d_pC_per_N": 0.0, "largest_longitudinal_g_mV_m_per_N": 98.1, "largest_thickness_coupling_k2_percent": 6.7, "largest_shear_thickness_coupling_k2_percent": 13.4, "largest_clamped_film_e31f_C_per_m2": 1.16, "largest_harvesting_figure_GPa": 15.0, "e_C_per_m2": {"e15": -0.5, "e22": 0.24, "e31": -0.59, "e33": 1.17}, "d_pC_per_N": {"d15": -12.9, "d22": 1.7, "d31": -5.0, "d33": 10.0}, "elastic_constants_GPa": {"C11": 211, "C12": 130, "C13": 111, "C33": 228, "C44": 36.7, "C14": 7.8}}, "ground_state": {"method": "r²SCAN", "program": "dft", "energy_above_hull_meV_per_atom": 0, "magnetic_order": "none"}, "notes_on_the_results": {"notes": ["The longitudinal e is largest in size along c, at +1.17 C/m². Of that, −0.73 comes from the electrons with the atoms held, and +1.90 from the atoms' shifts, which follow the vibration at 381 cm⁻¹ (80% O and 20% Zn, by kinetic energy).", "A plate's most nearly longitudinal thickness vibration has a coupling k² of up to 6.7%, with the plate's normal along c. Along it, the static permittivity with the cell held is 9.5, and the stiffness against stretching is 228 GPa. A shear thickness vibration's k² is up to 13.4%, with the normal along (x, y, z) = (0.00, −0.56, 0.83). Its motion is along (x, y, z) = (0.00, 0.86, 0.51), with an e of 0.83 C/m² in size and a stiffness at zero field of 54.5 GPa. The static permittivity along that normal is 9.3.", "In a film that its substrate holds in the plane, the transverse coefficient e₃₁,f, which is the charge on its faces for a stretch in the plane, is up to 1.16 C/m² in size, with the film's normal along c. With that normal, e₃₁,f is −1.16 C/m² for any stretch in the plane. Of the −1.16, +0.72 comes from the electrons with the atoms held, and −1.88 from the atoms' shifts, which follow the vibration at 381 cm⁻¹ (80% O and 20% Zn, by kinetic energy). The harvesting figure e₃₁,f²/ε is up to 15.0 GPa, with the normal along c, where the film's relative permittivity is 10.2.", "In size, the largest longitudinal d is 10.0 pC/N, along c. The largest voltage coefficient g of a plate with electrodes on its faces, which is d over the free crystal's permittivity, both along its normal, is 98.1 mV m/N, along c. The largest shear coefficient of any cut is 15.2 pC/N in size, with the field along (x, y, z) = (0.00, −0.52, 0.85), and the shear in a plane that contains the field. The hydrostatic coefficient, which is the polarisation that an equal pressure on all sides gives, is 0.0 pC/N in size. For a field along the polar axis, in whichever sense gives the larger result, the least of the three principal strain coefficients is −5.0 pC/N."]}, "run_times": {"this_property": ["r²SCAN DFPT Γ-point phonons, permittivity and Born charges with their ground state (6 atoms, 432 k-points, 1,024-point k-mesh for the density and further k-points of its own for the field's response): 48 s on 16 vCPUs (AMD EPYC).", "r²SCAN single point with Berry-phase polarisation, 5 runs (6 atoms, 10×10×10 k-mesh): 10 to 29 s each on 4 vCPUs (AMD EPYC), summing to 1.7 min.", "Together these used 20 vCPU-minutes."]}}